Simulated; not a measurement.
{"formula": "AgZnPS4", "space_group": "I-4", "property": "lattice thermal conductivity", "of": {"temperature_K": 600}, "method": {"name": "the phonons' Boltzmann equation with three-phonon, four-phonon and isotope scattering, and wave-like tunnelling between branches, on forces from r²SCAN", "program": "The DFT code, phono3py 4.13 and FourPhonon 1.3, with our own scripts for the force constants", "known_error": "In our test of r²SCAN near 300 K on 7 crystals with such strongly damped phonons, it was typically a factor of 1.4 from the measured value, and mostly too low."}, "notes": ["The crystal is taken as perfectly ordered, and any mixing of its elements on one kind of site, as in a solid solution, would usually lower the conductivity, and greatly if their masses differ widely.", "The conductivity is a mean over directions, for the perfect lattice as it is at 0 K, whether or not that survives to this temperature.", "The force constants were fitted to the forces in 206 randomly displaced supercells, with Born charges found by perturbation theory with r²SCAN.", "The strongest bonds set the cubic forces' share, which says little of a loosely held atom.", "The carriers' medians are weighted by the heat that each mode carries, and that of the free path needn't be the product of the other two. These medians follow whichever modes still carry the heat, so more scattering can raise them.", "Branches are counted from the lowest at each wavevector.", "The phonons' mesh has 1,694 wavevectors, and a listed mode's share of the heat is that of all its equivalent wavevectors together. The modes nearest Γ also stand for the longer waves that the mesh misses, so their shares, and those of the lowest frequencies, depend on the mesh. The four-phonon rates are sampled at random, so the lifetime and share of a mode that is scattered mostly that way can be far off.", "Tunnelling between branches is in the conductivity, and is left out of the shares of the heat and of the medians.", "Wavevectors q are in the reciprocal axes of the conventional cell.", "The remaining notes are on the crystal's structure and ground state.", "r²SCAN puts Cu's and Ag's filled d levels too high, so such a compound's gap is typically 0.6 to 1.1 eV too narrow, and can close."], "caution": "Some of these results are doubtful; see the notes after them.", "structure": {"cell": {"a": 5.797, "c": 9.269}, "sites": [["Ag", "2a", 0, 0, 0], ["Zn", "2b", 0, 0, 0.5], ["P", "2c", 0, 0.5, 0.25], ["S", "8g", 0.2026, 0.2693, 0.3611]], "relaxed_in": "r²SCAN", "starting_structure": "a calculated one from the Open Quantum Materials Database"}, "values": {"conductivity_W_per_m_K": 0.88, "conductivity_by_axis_W_per_m_K": {"a": 0.87, "b": 0.87, "c": 0.89}, "isotopically_pure_conductivity_W_per_m_K": 0.88, "conductivity_in_100_nm_grains_W_per_m_K": 0.66, "conductivity_by_axis_within_one_100_nm_grain_W_per_m_K": {"a": 0.66, "b": 0.66, "c": 0.67}, "frequency_below_which_heat_is_carried_in_100_nm_grains_cm-1": {"50%": 32, "90%": 96}, "percent_of_heat_by_the_lowest_three_branches_in_100_nm_grains": 76, "lattice_thermal_diffusivity_mm2_per_s": 0.49, "isochoric_heat_capacity_MJ_per_m3_K": 1.79, "heat_carriers": {"median_free_path_nm": 27, "median_speed_km_per_s": 2.0, "median_lifetime_ps": 12, "percent_of_heat_capacity_that_carries_half_the_heat": 0.27}, "frequency_below_which_heat_is_carried_cm-1": {"50%": 24, "90%": 86}, "percent_of_heat_by_frequency_cm-1": {"0 to 20": 28, "20 to 40": 46, "40 to 60": 10, "60 to 80": 4, "80 to 100": 6, "100 to 120": 2, "over 120": 4}, "percent_of_heat_by_branch": {"1": 35, "2": 24, "3": 25, "4": 2, "5": 3, "6": 7, "7 to 21": 5}, "modes_that_carry_the_most_heat": [{"branch": 3, "at": "q = (1/11, 0, 0)", "equivalent_wavevectors": 4, "frequency_cm-1": 21, "speed_km_per_s": 3.9, "lifetime_ps": 32, "percent_of_heat": 8.0}, {"branch": 3, "at": "q = (0, 0, 1/7)", "equivalent_wavevectors": 2, "frequency_cm-1": 21, "speed_km_per_s": 4.0, "lifetime_ps": 51, "percent_of_heat": 6.7}, {"branch": 1, "at": "q = (1/11, 0, 0)", "equivalent_wavevectors": 4, "frequency_cm-1": 10, "speed_km_per_s": 2.0, "lifetime_ps": 91, "percent_of_heat": 6.2}, {"branch": 1, "at": "q = (1/11, 0, 1/7)", "equivalent_wavevectors": 8, "frequency_cm-1": 12, "speed_km_per_s": 1.6, "lifetime_ps": 61, "percent_of_heat": 4.6}, {"branch": 2, "at": "q = (1/11, 0, 0)", "equivalent_wavevectors": 4, "frequency_cm-1": 13, "speed_km_per_s": 2.3, "lifetime_ps": 45, "percent_of_heat": 4.0}, {"branch": 2, "at": "q = (1/11, 0, 1/7)", "equivalent_wavevectors": 8, "frequency_cm-1": 18, "speed_km_per_s": 2.3, "lifetime_ps": 22, "percent_of_heat": 3.3}, {"branch": 1, "at": "q = (1/11, 1/11, 1/7)", "equivalent_wavevectors": 8, "frequency_cm-1": 16, "speed_km_per_s": 1.8, "lifetime_ps": 36, "percent_of_heat": 2.8}, {"branch": 3, "at": "q = (1/11, 0, 1/7)", "equivalent_wavevectors": 8, "frequency_cm-1": 31, "speed_km_per_s": 3.7, "lifetime_ps": 7.2, "percent_of_heat": 2.8}], "heat_capacity_weighted_anharmonic_linewidth_percent_of_frequency": 7.3, "cubic_forces_at_classical_thermal_displacements_percent_of_harmonic": 26, "four_phonon_percent_of_heat_carrying_phonons_scattering": 34, "tunnelling_percent_of_conductivity": 19}, "ground_state": {"method": "r²SCAN", "program": "dft", "energy_above_hull_meV_per_atom": 0, "magnetic_order": "none"}, "notes_on_the_results": {"notes": ["The conductivity would be 46% higher without four-phonon scattering, and unchanged in the relaxation-time approximation.", "Our own correction for the longest sound waves, which phono3py's mesh samples poorly, gives 15% of the conductivity.", "The grains' walls are taken to scatter every phonon. The conductivity in grains includes 0.17 W/(m K) of tunnelling, which was calculated again with the walls' scattering added to the modes' widths. The values by axis within one grain include tunnelling.", "Tunnelling isn't calculated again for the mean values without four-phonon scattering and with one isotope of each element, but is held at 0.17 W/(m K).", "By the fitted force constants, the lowest optical mode at Γ is 54 cm⁻¹, with 46% of its kinetic energy on S, 40% on Ag and 10% on Zn; and the lowest mode of the waves that double the cell, at q = (1/2, 0, 1/2), is 38 cm⁻¹, with 53% of its kinetic energy on Ag, 26% on S and 16% on Zn. Under 40 cm⁻¹ the fit can be off by tens of cm⁻¹, and can hide a weak instability. A mode can be low because its atoms are heavy, so these shares needn't show which atom is held most loosely.", "At 600 K its phonons are strongly damped. Heat then also shifts their frequencies, which is left out, and can change the value by a third or more.", "A separate calculation of its harmonic spectrum, by frozen waves, found no imaginary mode at its own wavevectors."]}, "run_times": {"this_property": ["Drawing of randomly displaced supercells: 2 s on 4 vCPUs (AMD EPYC).", "r²SCAN single point, 180 runs: from 8 s (21 atoms, 12 k-points) to 25 s (35 atoms, 9 k-points) on 4 vCPUs (AMD EPYC), summing to 48 min.", "r²SCAN single point, 30 runs: from 5 s to 11 s (both of those: 35 atoms, 12 k-points) on 16 vCPUs (AMD EPYC), summing to 4.0 min.", "r²SCAN DFPT permittivity and Born charges with their ground state (7 atoms, 5×5×5 k-mesh, further k-points of its own for the field's response): 9 s on 16 vCPUs (AMD EPYC).", "phono3py and FourPhonon, phonon Boltzmann transport with three-phonon scattering and randomly sampled four-phonon processes, after a fit of force constants to given forces (7 atoms, 1,694 three-phonon q-points): 5.0 min on 16 vCPUs (AMD EPYC).", "Together these used 5.7 vCPU-hours."]}}